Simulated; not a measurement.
{"formula": "C7H16N2O4S", "space_group": "P-1", "property": "Bader charges", "method": {"name": "r²SCAN+rVV10, with Bader's analysis of the density", "program": "our DFT code", "known_error": "In our tests on over 100 crystals, our DFT code's and VASP's mean charges of an element differed by 0.01 e in the median, and by about 0.3 e at most, in perchlorates, where our DFT code's match a calculation with all the electrons."}, "notes": ["Sites are numbered by element in the order of the structure's list, and are given only where an element's atoms differ by 0.05 e or more.", "A Bader charge is not an oxidation state: in a salt it's usually smaller, and in an alloy it also counts how the atoms share the space.", "Our own script averages the atoms' charges, and gives any maximum of the density on a bond between two like atoms of a non-metal or metalloid to those atoms.", "The remaining notes are on the crystal's structure and ground state.", "In a crystal of molecules, the gap in r²SCAN+rVV10 was typically 35 to 45% narrower than by G₀W₀ in our tests."], "structure": {"cell": {"a": 5.627, "b": 8.385, "c": 10.847, "alpha": 75.58, "beta": 75.47, "gamma": 79.81}, "sites": [["C", "2i", 0.0398, 0.1166, 0.268], ["C", "2i", 0.0495, 0.1359, 0.1247], ["C", "2i", 0.0773, 0.262, 0.4354], ["C", "2i", 0.1836, 0.7047, 0.4881], ["C", "2i", 0.3346, 0.3199, 0.2115], ["C", "2i", 0.3393, 0.3358, 0.0688], ["C", "2i", 0.352, 0.1619, 0.9164], ["H", "2i", 0.0278, 0.0158, 0.1097], ["H", "2i", 0.0449, 0.629, 0.7354], ["H", "2i", 0.105, 0.7735, 0.904], ["H", "2i", 0.1403, 0.9116, 0.6725], ["H", "2i", 0.1818, 0.02, 0.3011], ["H", "2i", 0.1656, 0.1388, 0.4731], ["H", "2i", 0.1692, 0.7055, 0.3888], ["H", "2i", 0.187, 0.3539, 0.441], ["H", "2i", 0.2067, 0.4427, 0.0375], ["H", "2i", 0.2667, 0.5808, 0.5304], ["H", "2i", 0.3328, 0.0355, 0.9139], ["H", "2i", 0.3627, 0.4368, 0.2291], ["H", "2i", 0.4837, 0.8111, 0.4261], ["H", "2i", 0.4744, 0.2218, 0.2453], ["H", "2i", 0.4559, 0.8157, 0.1269], ["H", "2i", 0.4763, 0.6399, 0.9882], ["O", "2i", 0.087, 0.7085, 0.1391], ["O", "2i", 0.2526, 0.4622, 0.7764], ["O", "2i", 0.2516, 0.2221, 0.6858], ["O", "2i", 0.3267, 0.8279, 0.4883], ["N", "2i", 0.0894, 0.2743, 0.2935], ["N", "2i", 0.2881, 0.1822, 0.0481], ["S", "2i", 0.1763, 0.2952, 0.8018]], "relaxed_in": "r²SCAN+rVV10", "starting_structure": "a measured one from the Crystallography Open Database"}, "values": {"mean_charges_e": {"C": 0.33, "H": 0.13, "O": -1.36, "N": -1.12, "S": 3.3}, "charges_of_unlike_sites_e": {"C1": 0.25, "C2": 0.36, "C3": 0.27, "C4": 0.53, "C5": 0.27, "C6": 0.36, "C7": 0.28, "H1": 0.06, "H2": 0.51, "H3": 0.02, "H4": 0.1, "H5": 0.07, "H6": 0.09, "H7": 0.05, "H8": 0.06, "H9": 0.03, "H10": 0.03, "H11": 0.07, "H12": 0.1, "H13": 0.63, "H14": 0.04, "H15": 0.1, "H16": 0.07, "O1": -1.41, "O2": -1.41, "O3": -1.42, "O4": -1.19, "N1": -1.09, "N2": -1.14}, "mean_basin_volumes_Å3": {"C": 7.5, "H": 5.6, "O": 17.6, "N": 9.6, "S": 5.3}}, "ground_state": {"method": "r²SCAN+rVV10", "program": "our DFT code", "energy_above_hull_meV_per_atom": 174, "magnetic_order": "none"}, "run_times": {"this_property": ["Our DFT code, r²SCAN+rVV10 single point with Bader charges (60 atoms, 84 k-points): 37 s on 16 vCPUs (AMD EPYC)."]}}